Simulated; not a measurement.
{"formula": "Zr4PtAu3", "space_group": "Cm", "property": "Bader charges", "method": {"name": "r²SCAN, with Bader's analysis of the density", "program": "our DFT code", "known_error": "In our tests on over 100 crystals, our DFT code's and VASP's mean charges of an element differed by 0.01 e in the median, and by about 0.3 e at most, in perchlorates, where our DFT code's match a calculation with all the electrons."}, "notes": ["A Bader charge is not an oxidation state: in a salt it's usually smaller, and in an alloy it also counts how the atoms share the space.", "Our own script averages the atoms' charges, and gives any maximum of the density on a bond between two like atoms of a non-metal or metalloid to those atoms.", "Electrons between the atoms, as in an electride, count as an atom's unless the density has a maximum there.", "The values leave out spin–orbit coupling."], "caution": "The crystal's structure or ground state is in some doubt; see the notes after the results.", "structure": {"cell": {"a": 7.093, "b": 8.597, "c": 5.597, "beta": 109.57}, "sites": [["Zr", "2a", 0, 0, 0], ["Zr", "2a", 0.482, 0, 0.9767], ["Zr", "4b", 0.1378, 0.2781, 0.5606], ["Pt", "2a", 0.3352, 0, 0.4645], ["Au", "2a", 0.9038, 0, 0.464], ["Au", "4b", 0.2697, 0.2529, 0.1041]], "relaxed_in": "r²SCAN", "starting_structure": "a calculated one, made by putting other elements into a structure from the Materials Project or the Crystallography Open Database and relaxing it with the learned potential PET-OMat"}, "values": {"mean_charges_e": {"Zr": 1.75, "Pt": -1.92, "Au": -1.69}, "mean_basin_volumes_Å3": {"Zr": 14.3, "Pt": 26.1, "Au": 25.8}}, "ground_state": {"method": "r²SCAN", "program": "our DFT code", "energy_above_hull_meV_per_atom": 25, "magnetic_order": "ferromagnetic", "kind_of_order_is_decided_in_this_method": false}, "notes_on_the_results": {"notes": ["The remaining notes are on the crystal's structure and ground state.", "DFT often gives a metal weak moments that the real one lacks, so this one's may not be real."]}, "run_times": {"this_property": ["Our DFT code, r²SCAN single point with Bader charges (8 atoms, 576 k-points, spin-polarised): 75 s on 16 vCPUs (AMD EPYC)."]}}